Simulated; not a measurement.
{"formula": "Sn5Te7", "space_group": "P-3m1", "property": "optical response and colour of a metal", "method": {"name": "r²SCAN+rVV10", "program": "dft", "known_error": "In our tests on 21 metals, its reflectance near 633 nm missed the measured one by 4 percentage points in the median, but by 19 to 28 in copper, TiN and AuAl₂, and in an earlier test by 38 in VN."}, "notes": ["The spectrum is that of independent particles, without local fields or spin–orbit coupling. The free electrons' damping isn't calculated, but taken as 0.1 eV. The transitions between bands are smeared by 0.1 eV, and their lifetimes, which would smooth peaks and dips, are left out.", "A reflectance is a flat surface's at normal incidence, and the colour is that of its mirror reflection in daylight. They and ε are means over polarisations. The film is free-standing and has that mean ε, and the sunlight is AM1.5G. The sphere is far smaller than the wavelength, and a value for a range is a mean over photon energy.", "Local fields would change ε most for light polarised perpendicular to its layers.", "The lowest plasmon is taken as the first energy at which ε₁ rises through zero with an ε₂ under 2, or under 5 if that zero is sharp. The strongest peak of energy loss can lie far higher. Over 8 eV ε₁ often grazes zero, so the plasmon can be many eV wide, and another zero could have counted. Its energy hasn't been tested against measurement."], "structure": {"cell": {"a": 4.265, "c": 24.149}, "sites": [["Sn", "1a", 0, 0, 0], ["Sn", "2d", "1/3", "2/3", 0.1615], ["Sn", "2d", "1/3", "2/3", 0.42], ["Te", "1b", 0, 0, 0.5], ["Te", "2c", 0, 0, 0.2293], ["Te", "2d", "1/3", "2/3", 0.6482], ["Te", "2d", "1/3", "2/3", 0.9241]], "relaxed_in": "r²SCAN+rVV10", "starting_structure": "a guess, made by putting other elements into another crystal's structure, and relaxing or resizing it with learned potentials"}, "values": {"unscreened_plasma_energy_of_free_electrons_eV": 3.01, "least_unscreened_plasma_energy_over_polarisations_eV": 2.27, "polarisation_of_plasmon_and_onset": "across c", "lowest_plasmon_eV": 15.48, "interband_onset_eV": null, "reflectance_percent": {"450 nm": 54, "550 nm": 50, "633 nm": 43, "650 nm": 45}, "permittivity_at_633_nm": {"ε1": 9.2, "ε2": 15}, "interband_ε2": {"0.5 eV": 51, "0.75 eV": 18, "1 eV": 11, "1.25 eV": 11, "1.5 eV": 14, "2 eV": 14, "3 eV": 23, "5 eV": 4.8}, "colour_CIELAB": {"L*": 75, "a*": -4, "b*": -5, "C*": 7}, "sunlight_absorbed_by_an_opaque_piece_percent": 49, "daylight_through_a_10_nm_film_percent": 22, "width_of_hyperbolic_range_eV": 0.0, "absorption_of_a_small_sphere_in_water_um2_per_um3": {"400 to 700 nm": 9.6, "700 to 1350 nm": 7.0}, "mean_interband_ε2_from_800_to_2500_nm": 17}, "ground_state": {"method": "r²SCAN+rVV10", "program": "dft", "energy_above_hull_meV_per_atom": 0, "magnetic_order": "none"}, "notes_on_the_results": {"notes": ["The DFT code found the electrons' ground state again for the spectrum, with its own PAW datasets, at the structure that an earlier build had relaxed. The spectrum's ε₁ includes, at each photon energy, the part from the empty bands above those that are summed, and from the atoms' cores where their datasets allow that.", "The free electrons' plasma energy is 3.01 eV (3.3 across c and 2.3 along c). The plasmon is given for light polarised across c, where the crystal conducts best. That polarisation's ε₁ first rises through zero at 1.08 eV, but with an ε₂ of 7.3 that is too damped to count as a plasmon. The lowest zero that is sharp, or has little loss, is the plasmon at 15.48 eV.", "Up to 8 eV, the mean ε₂ of the transitions between bands has local peaks of 24 at 2.4 eV and 5.6 at 7.0 eV. For light polarised across c, the ε₂ of the transitions between bands is already over 1 at 0.3 eV, the lowest energy that is looked at, so no onset is given. A clear window, in which it stays under 1 just above the plasmon, is looked for only where the plasmon lies under 5 eV.", "Between 0.5 and 5 eV, a small sphere of it in water absorbs with its most prominent peak at 1.04 eV, where its cross-section for each volume is 12 μm² per μm³ and ε is −2.6 + 7.3i for the polarisation that absorbs most. By 5 eV that cross-section has risen further, to 108. The sphere's plasmon needs ε₁ near −3.5 and a small ε₂.", "From 2.98 eV to 3.12 eV, ε₁ is negative for one polarisation and positive for another. But to count as hyperbolic it has to be larger in size than ε₂ in both, and no such range is 0.05 eV wide. Within that stretch it comes nearest at 3.05 eV, where ε is −1.8 + 22i across c and 2.1 + 25i along c."]}, "run_times": {"this_property": ["r²SCAN+rVV10 single point with independent-particle optics (12 atoms, 200 k-points, 104 empty bands, k·p interpolation between the k-points): 54 s on 16 vCPUs (Intel Xeon)."]}}